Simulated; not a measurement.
{"formula": "Cu5Ga2S7", "space_group": "C2", "property": "relaxed structure and formation energy", "method": {"name": "r²SCAN", "program": "dft", "known_error": "On compounds other than oxides and halides in our tests, it missed measured formation enthalpies by 0.06 eV per atom and volumes by 1.6% on average. Its competing phases and elements may have used any of our builds. Put on one zero, their energies agreed within 0.13 meV per atom in nine of ten, but about one magnetic run in fifty ended in another state."}, "notes": ["A learned potential took the relaxation's first steps, and DFT finished it. No distortion of lower symmetry was looked for, except any that an order of spins or orbitals brings, so the crystal may be unstable against one.", "The hull is built from a list of measured and predicted phases of these elements, in the same method. Most of those were relaxed by a learned potential and then loosely by DFT, which in a few left the potential's cell as it was.", "In our tests the cohesive energies of 22 transition metals missed by 0.4 eV per atom on average, and a compound carries its elements' errors in proportion.", "The states at the Fermi level are averaged over about 0.1 eV.", "A label such as Cu1 counts that element's sites, in the structure's order.", "The formation energy is relative to fcc Cu, α-Ga and orthorhombic S₈.", "Our list of phases has no other structure of this formula, so none was compared."], "structure": {"cell": {"a": 11.772, "b": 5.264, "c": 8.239, "beta": 98.29}, "sites": [["Cu", "2a", 0, 0, 0], ["Cu", "4c", 0.1451, 0.9942, 0.427], ["Cu", "4c", 0.2139, 0.4978, 0.1428], ["Ga", "4c", 0.0719, 0.5046, 0.7179], ["S", "2b", 0, 0.245, 0.5], ["S", "4c", 0.0737, 0.7501, 0.2126], ["S", "4c", 0.1436, 0.2452, 0.9304], ["S", "4c", 0.2152, 0.7493, 0.6423]], "relaxed_in": "r²SCAN", "before_relaxation": {"source": "a guess, made by putting other elements into another crystal's structure, and relaxing or resizing it with learned potentials", "space_group": "C2", "cell": {"a": 11.761, "b": 5.267, "c": 8.263, "beta": 98.33}, "sites": [["Cu", "2a", 0, 0, 0], ["Cu", "4c", 0.1448, 0.993, 0.4268], ["Cu", "4c", 0.2153, 0.4971, 0.1425], ["Ga", "4c", 0.0716, 0.5043, 0.717], ["S", "2b", 0, 0.2433, 0.5], ["S", "4c", 0.0739, 0.7489, 0.2117], ["S", "4c", 0.1432, 0.2448, 0.93], ["S", "4c", 0.2152, 0.7491, 0.642]]}}, "values": {"formation_energy_eV_per_atom": -0.543, "energy_above_hull_meV_per_atom": 0, "cohesive_energy_eV_per_atom": 3.82, "band_gap_eV": 0.0, "states_at_fermi_level_per_eV_per_atom": 0.59, "unenhanced_sommerfeld_coefficient_mJ_per_K2_per_mol_of_atoms": 1.39, "density_g_per_cm3": 4.48, "volume_Å3_per_atom": 18.04, "magnetic_order": "none", "dimensions_of_bonding": 3, "is_polar": true, "nearest_neighbours_Å": {"Cu–S": 2.25, "Ga–S": 2.28}, "neighbours": {"Cu1, Cu2 and Cu3": "4 S at 2.25 to 2.31 Å [CuS₄ tetrahedron]", "Ga": "4 S (3 at 2.28 and 1 at 2.32 Å) [GaS₄ tetrahedron]", "S1": "2 Cu at 2.31 Å and 2 Ga at 2.32 Å", "S2, S3 and S4": "3 Cu at 2.25 to 2.27 Å and 1 Ga at 2.28 Å"}, "shortest_distances_of_other_pairs_Å": {"Cu–Ga": 3.66, "Cu–Cu": 3.68, "Ga–Ga": 3.74}, "lowest_mixture_of_other_formulas": [{"formula": "Cu3GaS4", "space_group": "I-42m", "share_of_atoms": 0.571, "formation_energy_eV_per_atom": -0.511, "structure_is_from": "Alexandria"}, {"formula": "Cu2GaS3", "space_group": "Cc", "share_of_atoms": 0.429, "formation_energy_eV_per_atom": -0.585, "structure_is_from": "Alexandria"}], "energy_above_that_mixture_meV_per_atom": 0}, "notes_on_the_results": {"notes": ["Through their 4 S, Cu1 and Cu3 each share corners with 8 Cu (Cu–S–Cu 109 to 111°) and 4 Ga. Through its 4 S, Cu2 shares corners with 7 Cu (Cu–S–Cu 109 to 110°) and 5 Ga. Through its 4 S, Ga shares corners with 11 Cu and 1 Ga (Ga–S–Ga 108°).", "The relaxed crystal is itself among the listed phases, one built by analogy with a form of Cu₅Sn₂S₇.", "No lower state came from starting with parallel or opposed spins."]}, "run_times": {"relaxation_and_ground_state": ["The learned potential PET-MAD, first guess at the structure, which DFT may not use (14 atoms): 11 s on 4 vCPUs (AMD EPYC).", "r²SCAN single point, 2 runs (14 atoms): 27 s (162 k-points, light settings) and 39 s (36 k-points, spin-polarised) on 4 vCPUs (AMD EPYC).", "r²SCAN single point, 10 runs (14 atoms): from 16 s to 27 s (both of those: 162 k-points, spin-polarised, light settings) on 16 vCPUs (AMD EPYC), summing to 3.5 min.", "r²SCAN relaxation (14 atoms, 180 k-points, 4 steps): 19 s on 16 vCPUs (AMD EPYC).", "r²SCAN single point with band energies (14 atoms, 200 k-points, bands at 239 k-points): 34 s on 16 vCPUs (AMD EPYC).", "Together these used 75 vCPU-minutes."]}}